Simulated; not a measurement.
{"formula": "Zr2MoGe6", "space_group": "C222", "property": "orbital make-up of the electronic states", "method": {"name": "r²SCAN, with Löwdin's projections of the states", "program": "our DFT code", "known_error": "In our tests on 61 crystals, our DFT code and VASP agreed within 0.05 eV on a centre and 1 point on a share nine times in ten, but another choice of orbitals often changes a share by 10 to 60% of itself, and typically moves a centre by 0.1 eV, or by 0.3 for an early metal's d and 0.7 for a metal's p."}, "notes": ["Our DFT code projects the states on free atoms' orbitals, made orthogonal by Löwdin's method, and our own script averages over energy, so counts and shares are approximate.", "A shell's centre is the mean energy of the middle 80% of its filled states, over all its element's atoms, and its marks are the means around their 10% and 90% points. Its count includes its share of the bonds, so a formally empty shell has one too.", "Energies are from the Fermi level, and states are counted down to −17 eV. A shell may have gaps between its marks, so its centre is a mean and needn't be a level. Weight in a distant band can pull a mark far out, and the centre too.", "Densities of states are of both spins, and are converged to about 5%, except beside narrow peaks and in dips. Those at the Fermi level are averaged over about 0.1 eV, so beside a steep edge they take in its tail.", "The rest of the states lies in shells that aren't named, such as most elements' outer s, or in no orbital, as between the atoms. Most metals' empty p shells aren't projected on, so their neighbours' counts and shares take in part of that weight."], "values": {"filled_shells": {"Zr 4d": {"electrons_per_atom": 3.3, "centre_eV": -2.43, "lower_mark_eV": -7.6, "upper_mark_eV": -0.6}, "Mo 4d": {"electrons_per_atom": 5.4, "centre_eV": -2.33, "lower_mark_eV": -6.0, "upper_mark_eV": -0.7}, "Ge 4s": {"electrons_per_atom": 1.4, "centre_eV": -8.54, "lower_mark_eV": -11.6, "upper_mark_eV": -3.4}, "Ge 4p": {"electrons_per_atom": 2.6, "centre_eV": -3.58, "lower_mark_eV": -8.9, "upper_mark_eV": -1.2}}, "states_at_the_fermi_level_per_eV_per_atom": 0.24, "mean_states_per_eV_per_atom_in_ranges_from_the_fermi_level": {"−1.5 to 0 eV": 0.5, "−0.3 to 0 eV": 0.25, "0 to 0.3 eV": 0.3, "0 to 1.5 eV": 0.38}, "shares_at_the_fermi_level_percent": {"Zr 4d": 37, "Mo 4d": 29, "Ge 4p": 26, "Ge 4s": 4, "the rest": 3}, "states_at_the_fermi_level_per_eV_per_atom_of_its_element": {"Zr 4d": 0.4, "Mo 4d": 0.63, "Ge 4s": 0.016, "Ge 4p": 0.095}}, "structure": {"cell": {"a": 5.036, "b": 8.809, "c": 6.894}, "sites": [["Zr", "4k", 0.25, 0.25, 0.6641], ["Mo", "2a", 0, 0, 0], ["Ge", "4g", 0, 0.3325, 0], ["Ge", "8l", 0.2424, 0.4207, 0.3233]], "relaxed_in": "r²SCAN", "starting_structure": "a calculated one from the Alexandria database"}, "ground_state": {"method": "r²SCAN", "program": "our DFT code", "energy_above_hull_meV_per_atom": 102, "magnetic_order": "none"}, "notes_on_the_results": {"notes": ["Within 1.5 eV of the Fermi level the density of states, per eV and atom and averaged over about 0.1 eV, is highest (0.88) at the lower end of that range. Within 1.5 eV of the Fermi level it is lowest (0.24) at −0.10 eV."]}, "run_times": {"this_property": ["Our DFT code, r²SCAN single point with density of states (9 atoms, 320 k-points, 2,250-point k-mesh for the density of states): 70 s on 16 vCPUs (Intel Xeon)."]}}